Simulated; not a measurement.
{"formula": "La2AgGaTe5", "space_group": "Cmc2_1", "property": "orbital make-up of the electronic states", "method": {"name": "r²SCAN+rVV10, with Löwdin's projections of the states", "program": "our DFT code", "known_error": "In our tests on 61 crystals, our DFT code and VASP agreed within 0.05 eV on a centre and 1 point on a share nine times in ten, but another choice of orbitals often changes a share by 10 to 60% of itself, and typically moves a centre by 0.1 eV, or by 0.3 for an early metal's d and 0.7 for a metal's p."}, "notes": ["Our DFT code projects the states on free atoms' orbitals, made orthogonal by Löwdin's method, and our own script averages over energy, so counts and shares are approximate.", "A shell's centre is the mean energy of the middle 80% of its filled states, over all its element's atoms, and its marks are the means around their 10% and 90% points. Its count includes its share of the bonds, so a formally empty shell has one too.", "Energies are from the valence-band top, and states are counted down to −12 eV, or −17 for La 5d, Ga 4s, Ga 4p, Te 5s and Te 5p. A shell may have gaps between its marks, so its centre is a mean and needn't be a level. Weight in a distant band can pull a mark far out, and the centre too.", "The shares of the highest filled and the lowest empty state are means over any states that are degenerate with them. Those within 0.3 eV can differ, since a flatter band nearby can outweigh that state.", "The rest of the states lies in shells that aren't named, such as most elements' outer s, or in no orbital, as between the atoms. Most metals' empty p shells aren't projected on, so their neighbours' counts and shares take in part of that weight.", "The d shell of La is wide enough to take in part of the neighbours' states, so its weight in the filled states can be too high.", "The f shell of La is empty in the free atom, so its count is mixed in from other states, and its weight in the filled states depends much on the projection.", "r²SCAN puts the empty f levels of La too low, so their share of the lowest empty states can be too high.", "These states are calculated without spin–orbit coupling, which would split Te 5p.", "The remaining notes are on the crystal's structure and ground state.", "r²SCAN+rVV10 puts Cu's and Ag's filled d levels too high, so such a compound's gap is typically 0.6 to 1.1 eV too narrow, and can close."], "structure": {"cell": {"a": 4.332, "b": 19.731, "c": 12.774}, "sites": [["Ag", "4a", 0, 0.2228, 0], ["La", "4a", 0, 0.1185, 0.3383], ["La", "4a", 0, 0.1283, 0.7224], ["Ga", "4a", 0, 0.4282, 0.5674], ["Te", "4a", 0, 0.0415, 0.9557], ["Te", "4a", 0, 0.2879, 0.3511], ["Te", "4a", 0, 0.3132, 0.6675], ["Te", "4a", 0, 0.3638, 0.0272], ["Te", "4a", 0, 0.4982, 0.7433]], "relaxed_in": "r²SCAN+rVV10", "starting_structure": "a calculated one from the Alexandria database"}, "values": {"filled_shells": {"Ag 4d": {"electrons_per_atom": 9.9, "centre_eV": -3.63, "lower_mark_eV": -4.2, "upper_mark_eV": -2.0}, "La 5d": {"electrons_per_atom": 1.9, "centre_eV": null, "lower_mark_eV": null, "upper_mark_eV": -0.7}, "La 4f": {"electrons_per_atom": 0.2, "centre_eV": -1.36, "lower_mark_eV": -4.1, "upper_mark_eV": -0.3}, "Ga 4s": {"electrons_per_atom": 1.2, "centre_eV": -6.97, "lower_mark_eV": -11.8, "upper_mark_eV": -3.2}, "Ga 4p": {"electrons_per_atom": 1.9, "centre_eV": null, "lower_mark_eV": null, "upper_mark_eV": -1.3}, "Te 5s": {"electrons_per_atom": 1.7, "centre_eV": -10.79, "lower_mark_eV": -11.7, "upper_mark_eV": -8.3}, "Te 5p": {"electrons_per_atom": 4.4, "centre_eV": -2.32, "lower_mark_eV": -4.4, "upper_mark_eV": -0.6}}, "shares_within_0.3_eV_of_the_valence_band_top_percent": {"Te 5p": 72, "La 5d": 9, "Ag 4d": 9, "La 4f": 4, "Ga 4p": 2, "Te 5s": 1, "Ga 4s": 1, "the rest": 3}, "shares_within_0.3_eV_of_the_conduction_band_bottom_percent": {"Te 5p": 27, "La 5d": 24, "Ga 4s": 24, "Ga 4p": 8, "Te 5s": 5, "La 4f": 3, "Ag 4d": 1, "the rest": 8}, "shares_of_the_highest_filled_state_percent": {"Te 5p": 73, "Ag 4d": 8, "La 5d": 5, "Ga 4p": 5, "La 4f": 4, "Ga 4s": 1, "Te 5s": 1, "the rest": 3}, "shares_of_the_lowest_empty_state_percent": {"Te 5p": 33, "Ga 4s": 31, "La 5d": 10, "Ga 4p": 7, "Te 5s": 6, "La 4f": 2, "the rest": 10}}, "ground_state": {"method": "r²SCAN+rVV10", "program": "our DFT code", "energy_above_hull_meV_per_atom": 45, "magnetic_order": "none"}, "notes_on_the_results": {"notes": ["Part of La 5d lies far down, among the s bands, which pull its lower mark down to −8.9 eV, and can pull its centre too, which comes out at −2.75 eV, so neither is given as a value.", "Part of Ga 4p lies far down, among the s bands, which pull its lower mark down to −11.2 eV, and can pull its centre too, which comes out at −4.92 eV, so neither is given as a value."]}, "run_times": {"this_property": ["Our DFT code, r²SCAN+rVV10 single point with density of states (18 atoms, 147 k-points, 845-point k-mesh for the density of states): 5.0 min on 16 vCPUs (AMD EPYC)."]}}